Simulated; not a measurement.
{"formula": "CaCrTeO6", "space_group": "P-31c", "property": "magnetic ordering temperature, exchange couplings and magnons", "method": {"name": "r²SCAN linear response, with a classical Monte Carlo", "program": "The DFT code and UppASD 6.0.2"}, "notes": ["These values belong to the calculated collinear order, which may well not be the real one, and another order would have others.", "The spins are turned slightly, with all the electrons free to relax, and the energy is mapped on E = −Σ J e·e over pairs of unit vectors, so a positive J favours parallel spins.", "The model leaves out anisotropy, which can hold a collinear order against a small gain.", "The Curie–Weiss temperature is much rougher than an ordering temperature, and can have the wrong sign where couplings compete.", "A coupling's neighbours are the number of such pairs that an atom of its first site has, on average.", "With the same couplings, quantum spins S would have mean-field and Curie–Weiss temperatures (S + 1)/S times as large as these classical ones.", "The values leave out spin–orbit coupling.", "The remaining notes are on the crystal's structure and ground state.", "r²SCAN can choose the wrong magnetic order, or give one to a crystal that really has none."], "caution": "Some of these results are doubtful; see the notes after them.", "values": {"neel_temperature_K": null, "mean_field_temperature_K": null, "curie_weiss_temperature_K": 5.5, "model_keeps_the_order": false, "magnon_bandwidth_meV": null, "mean_spins_with_what_they_induce_μB": {"Cr": 1.99}, "chief_couplings": [{"pair": "Cr–Cr", "distance_Å": 5.08, "neighbours": 2, "spins": "opposed", "J_meV": -2.31}, {"pair": "Cr–Cr", "distance_Å": 5.08, "neighbours": 4, "spins": "half opposed", "J_meV": 1.3}, {"pair": "Cr–Cr", "distance_Å": 5.83, "neighbours": 2, "spins": "parallel", "J_meV": 0.27}, {"pair": "Cr–Cr", "distance_Å": 5.83, "neighbours": 4, "spins": "75% opposed", "J_meV": 0.05}, {"pair": "Cr–Cr", "distance_Å": 7.74, "neighbours": 2, "spins": "half opposed", "J_meV": 0.07}, {"pair": "Cr–Cr", "distance_Å": 7.74, "neighbours": 4, "spins": "half opposed", "J_meV": 0.01}]}, "structure": {"cell": {"a": 5.083, "c": 10.082}, "sites": [["Ca", "2b", 0, 0, 0], ["Cr", "2c", "1/3", "2/3", 0.25], ["Te", "2d", "2/3", "1/3", 0.25], ["O", "12i", -0.0021, 0.373, 0.6444]], "relaxed_in": "r²SCAN", "starting_structure": "a calculated one from the Alexandria database"}, "ground_state": {"method": "r²SCAN", "program": "dft", "energy_above_hull_meV_per_atom": 17, "magnetic_order": "antiferromagnetic"}, "notes_on_the_results": {"notes": ["In this calculation it is an insulator.", "All of one atom's couplings add up to: Cr +5.23 meV. In such a sum each counts as positive where it favours this order. The model fades them out between 7 and 14 Å, and each sum is of the faded ones, though the chief couplings are given whole. Pairs that the crystal's symmetry relates have different couplings in this order, which no Heisenberg model on a rigid lattice would give. One cause may be that the order strains the cell, so that the pairs' lengths differ from those listed by up to 0.14 Å. The couplings are therefore averaged, and then add up to: Cr −0.25 meV. In the model, parallel spins lie 0.83 meV per spin below this order, with the structure held.", "Cooled in UppASD, the model ends in another collinear order, 0.83 meV per spin below this order. In that state the Cr–Cr pairs at 5.08 Å that are opposed in this order have a mean cosine of +1.00, and the Cr–Cr pairs at 5.83 Å that are opposed in this order have a mean cosine of +1.00. That is for the averaged couplings. With those that were calculated, a small turn lowers this order's energy.", "In a classical Monte Carlo (UppASD) the cooled state orders at 4.4 K, against 5.5 K in mean field. Since that state isn't the collinear order that was calculated, neither of its temperatures is given as a value. Couplings from small turns may not hold so far from the calculated order, so they suggest only that turning some spins would lower it.", "The response is on a k-mesh of 72 points, with a smearing of 0.05 eV.", "For Cr, Mn, Fe and Ni, r²SCAN's couplings are usually too strong (judging by Alaei et al., arXiv:2504.15764). Classical spins order too low, which partly hides that in the temperature.", "The remaining notes are on the crystal's structure and ground state.", "In its magnetic order, a distortion strains the crystal by up to 1.7% and shifts atoms by up to 0.06 Å, which is averaged out in the structure that is given.", "Without a U, the gap in r²SCAN of a compound with moments on an open d shell can be several times too narrow."]}, "run_times": {"this_property": ["r²SCAN single point (36 atoms, 48 k-points, spin-polarised, light settings): 20 s on 16 vCPUs (AMD EPYC).", "r²SCAN single point with exchange couplings (36 atoms, 72 k-points, spin-polarised): 5.7 min on 16 vCPUs (Intel Xeon).", "UppASD, classical Heisenberg Monte Carlo temperature scan with the model's ground state (4 spins and 220 couplings per cell, supercells of some thousands of spins): 1.9 min on 2 vCPUs (AMD EPYC).", "Together these used 1.7 vCPU-hours."]}}